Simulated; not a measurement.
{"title": "Diffusion of Co through RhSi, by Si vacancies", "series": ["Co in silicides, on a non-metal's site", "Guests in RhSi, on the Si site"], "method": "Plane-wave PAW DFT in our DFT code, in a neutral periodic cell of the ideal crystal, of fixed size, at 0 K, with no zero-point energy or spin–orbit coupling. The learned potential PET-OMat-S 1.0 proposed starting structures, and gives none of the values. r²SCAN relaxed them with quicker settings: a 2×2×2 k-mesh, a smearing of 0.2 eV, coarser grids, larger cores for a host's late metals, and plane waves that fade out around 390 eV. r²SCAN's energies are single points at those structures, on a 6×6×5 mesh (interpolated from a coarser one) with that cutoff at 510 eV and a search for lower electronic and magnetic states, and are extrapolated from a smearing of 0.1 eV to none. PBEsol, RPBE and optB86b-vdW gave single points on the coarse mesh, with spin only where r²SCAN has moments and with those structures stretched to each one's own lattice, and take r²SCAN's correction for the mesh.", "search": "The potential found 26 forms and tried 112 paths between them. r²SCAN then made 21 relaxations, screened the saddles that could matter by single points, and made 12 climbing-image elastic bands, from bent starts. No saddle's vibrations were calculated. The search allows one vacancy, within 4.9 Å of the guest, and at most one host atom on a wrong site, so it leaves out clusters of vacancies. This is diffusion through the perfect lattice, while in a real film grain boundaries are often much faster.", "definitions": "The migration barrier is the highest saddle of the lowest path found on which the guest can travel without end, over the defect's lowest form. The pair has to travel as a whole, so the vacancy must also get round the guest, or leave it and come back. A binding energy is positive where the two attract. The activation energies are the highest saddle over the lone guest on its site, with and without the cost of making the vacancy, and hold at low temperature while few guests are paired. But where a vacancy costs less than the binding energy, most guests on these sites are paired in equilibrium, so the one with equilibrium vacancies counts from the pair, and equals the migration barrier. Clusters aren't allowed for. A guest that prefers another sort of site has to pay that difference too. A removed host atom goes to a reservoir at either of two limits. Each is where the host meets that pure element (face-centred cubic Rh; diamond-cubic Si) or, if that comes first, where the other element's vacancies cost nothing. Each method has its own limits, which are named as in r²SCAN. These are outer bounds, which ignore antisites, the host's other compounds and any that the guest would form. A relaxation volume is by how much the defect would swell the crystal at a fixed shape (which the bulk modulus also assumes), and directions are on the conventional cell's three axes.", "known_errors": "Against measurements, the main method's activation energies with equilibrium vacancies, taken at a pure element's chemical potential or midway between the two and not at these records' narrower limits, were 51% off on average (2.25 eV, and at worst 101% too high, for Mo in MoSi₂) for 10 cases in TiC, ZrC, NbC, NiAl, MoSi₂, TiSi₂, CoSi₂ and TiN, and 9 were too high. That misses our mark for the values. The other functionals erred alike. The cell's size and the search's limits explain a part. The rest, which wasn't tested, is probably that real samples are off stoichiometry, and diffuse by clusters of defects or along boundaries. So diffusion in a real film may be many decades faster. The barrier wasn't checked apart from the other terms. In tests, a final mesh 1.6 times as dense moved 9 barriers by 0.01 eV on average (0.4% of their size, and 0.03 eV at most), and 21 vacancies' formation energies by 0.03 eV on average (1.4% of their size, and 0.13 eV at most). Cells of twice the size moved 14 barriers by 0.09 eV on average (3.0% of their size, and 0.39 eV at most), and 12 vacancies' formation energies by 0.07 eV on average (2.3% of their size, and 0.29 eV at most). VASP in our DFT code's place moved 7 barriers by 0.01 eV on average (0.3% of their size, and 0.02 eV at most), and 4 vacancies' formation energies by 0.01 eV on average (0.3% of their size, and 0.02 eV at most). The search can miss a lower path or form. Of 53 routes that a test searched again, twice as hard and with other potentials, 4 ended with a saddle or a resting form over 0.1 eV lower, and 2 with one that much higher, by up to 23% of the barrier. Binding energies are less sure in proportion. The denser mesh moved 7 of them by 0.03 eV on average (9% of their size, and 0.06 eV at most), and the larger cells moved 10 by 0.04 eV (10%, and 0.14 eV at most).", "host": {"name": "RhSi", "structure": "MnP type", "space_group": "Pnma (62)", "r²SCAN lattice constants, Å": [5.545, 3.092, 6.376], "r²SCAN bulk modulus, GPa": 218, "supercell": "96 sites, at least 11.26 Å from their images", "formation energy, eV per atom": {"r²SCAN": -0.85, "PBEsol": -0.89, "RPBE": -0.79, "optB86b-vdW": -0.78}, "r²SCAN mean Bader charges, e": {"Rh": -0.81, "Si": 0.81}, "r²SCAN chemical potentials, in eV from the pure elements'": {"Rh-rich": {"Rh": 0.0, "Si": -1.69}, "Si-rich": {"Rh": -1.69, "Si": 0.0}}}, "values": {"migration barrier, eV": {"r²SCAN": 0.63, "PBEsol": 0.55, "RPBE": 0.53, "optB86b-vdW": 0.55}, "vacancy's formation energy, eV": {"against pure Si": {"r²SCAN": 3.07, "PBEsol": 3.29, "RPBE": 2.79, "optB86b-vdW": 3.06}, "Rh-rich": {"r²SCAN": 1.38, "PBEsol": 1.52, "RPBE": 1.21, "optB86b-vdW": 1.49}, "Si-rich": {"r²SCAN": 3.07, "PBEsol": 3.29, "RPBE": 2.79, "optB86b-vdW": 3.06}}, "activation energy with equilibrium vacancies, eV": {"Rh-rich": {"r²SCAN": 1.82, "PBEsol": 1.91, "RPBE": 1.59, "optB86b-vdW": 1.87}, "Si-rich": {"r²SCAN": 3.52, "PBEsol": 3.68, "RPBE": 3.17, "optB86b-vdW": 3.44}}, "binding energy of the lowest pair, eV": {"r²SCAN": 0.18, "PBEsol": 0.15, "RPBE": 0.16, "optB86b-vdW": 0.17}, "activation energy at a fixed concentration of vacancies, eV": {"r²SCAN": 0.45, "PBEsol": 0.39, "RPBE": 0.38, "optB86b-vdW": 0.38}, "r²SCAN binding energy of a pair 4.83 Å apart, partly with the quicker settings, eV": 0.01, "the path's highest hop that moves the guest": {"in which": "the guest moves 1.81 Å", "its top over the lowest pair, eV": {"r²SCAN": 0.27, "PBEsol": 0.28, "RPBE": 0.19, "optB86b-vdW": 0.26}}, "directions": "That barrier is for travel along [0 1 0] or any equivalent. A vacancy that goes further than 4.9 Å from the guest wasn't tried, and might open more directions at that barrier.", "migration barrier in all three dimensions (an upper bound), eV": {"r²SCAN": 1.67, "PBEsol": 1.79, "RPBE": 1.55, "optB86b-vdW": 1.64}, "agreement": "r²SCAN, PBEsol, RPBE and optB86b-vdW put the migration barrier from 0.53 to 0.63 eV, a spread of 16% of r²SCAN's value."}, "rates": {"about": "Each is log₁₀ of a rate in s⁻¹, as ν exp(−E/kT) with that functional's energy. ν is 6.9 THz, the frequency in a sine-shaped well of the limiting hop's r²SCAN height, length and mass. That leaves out the entropy and the number of equivalent hops, which can add two or more decades, and an error of 0.1 eV is 0.75 decades at 400 °C.", "one pair's passages over the highest saddle": {"100 °C": {"r²SCAN": 4.3, "PBEsol": 5.5, "RPBE": 5.6, "optB86b-vdW": 5.3}, "400 °C": {"r²SCAN": 8.1, "PBEsol": 8.7, "RPBE": 8.8, "optB86b-vdW": 8.7}, "800 °C": {"r²SCAN": 9.9, "PBEsol": 10.3, "RPBE": 10.3, "optB86b-vdW": 10.2}}}, "the lowest form, in r²SCAN": {"form": "The guest is on a site of Si, 0.13 Å from its centre. Empty site: Si (4.7 Å from the guest).", "guest's nearest atoms' distances, Å": {"Si": [2.48, 2.48, 3.04, 3.04], "Rh": [2.49, 2.49, 2.54, 2.55, 2.65, 2.65]}, "guest's Bader charge, e": 0.37, "guest's Bader volume, Å³": 11.3, "guest's moment, μB": 2.14, "relaxation volume, Å³": -4.0, "atoms around the guest (x y z from it, Å)": "Si -1.91 1.43 -0.66; Si -1.91 -1.43 -0.66; Rh -0.95 1.62 1.64; Rh -0.95 -1.62 1.64; Rh 1.91 0.00 -1.68; Rh -0.90 0.00 -2.39; Rh 1.85 1.62 1.00; Rh 1.85 -1.62 1.00; Si 0.12 3.03 0.03; Si 0.12 -3.03 0.03"}, "the highest saddle, in r²SCAN": {"on a hop in which": "an atom of Si moves 1.48 Å", "that atom's nearest atoms' distances, Å": {"Co": [2.24], "Rh": [2.31, 2.38, 2.41, 2.41, 2.91]}, "guest's nearest atoms' distances, Å": {"Si": [2.24, 2.66], "Rh": [2.45, 2.46, 2.49, 2.54, 2.72, 2.73]}, "guest's Bader charge, e": 0.25, "guest's Bader volume, Å³": 11.8, "guest's moment, μB": 2.05, "relaxation volume, Å³": -1.1, "atoms around the guest (x y z from it, Å)": "Si -2.10 0.77 -0.21; Rh -1.06 -1.30 1.78; Rh 1.81 0.29 -1.65; Rh 1.74 -1.40 1.09; Rh -1.02 0.28 -2.31; Si -0.07 -2.66 0.04; Rh -1.08 1.80 1.72; Rh 1.70 1.86 1.05; Si -0.07 3.20 0.04; Si 0.68 -1.26 -3.11"}, "path": {"about": "Energies here are r²SCAN's with the quicker settings, over form A, which is the lowest with the final ones. These hops can be repeated without end, and each round advances the guest by 1.55 Å along [0 1 0] on average.", "forms": {"A": {"energy, eV": 0.0, "form": "The guest is on a site of Si, 0.13 Å from its centre. Empty site: Si (4.7 Å from the guest)."}, "B": {"energy, eV": 0.02, "form": "The guest is on a site of Si, 0.46 Å from its centre. Empty site: Si (2.2 Å from the guest)."}, "C": {"energy, eV": 0.42, "form": "The guest is on a site of Si, 0.1 Å from its centre. Empty or shared sites: Si (2.7 Å from the guest), Si (2.7 Å from the guest). An atom of Si lies off the sites, 2.21 Å from the guest."}}, "hops": [{"from": "B", "to": "C", "in which": "an atom of Si moves 1.48 Å", "top, eV": 0.62}, {"from": "C", "to": "B", "in which": "an atom of Si moves 1.48 Å", "top, eV": 0.62}, {"from": "B", "to": "B", "in which": "the guest moves 1.81 Å", "top, eV": 0.28}]}, "run_times": ["r²SCAN relaxation of the perfect supercell, in our DFT code (96 atoms): 36 s on 16 vCPUs (AMD EPYC).", "r²SCAN single points at the full cutoff, on the fine mesh with a search for lower electronic states, and on the coarse mesh, in our DFT code, 10 runs (95 to 96 atoms): 30 to 72 s each on one H100.", "single points in PBEsol, RPBE, optB86b-vdW, in our DFT code, 4 runs (95 to 96 atoms): 10 to 141 s each on one H100.", "relaxations of a reference crystal or molecule in each functional, in our DFT code, 8 runs (1 to 8 atoms): 6 to 96 s each on 8 vCPUs (AMD EPYC, AMD EPYC 9755).", "a search for forms and paths with the learned potential PET-OMat-S 1.0, which only proposes structures (95 atoms): 1,095 s on 8 vCPUs (AMD EPYC).", "a stretch of the search for the lowest path, which is many r²SCAN relaxations and elastic bands, in our DFT code (95 atoms): 544 s on one H100.", "a search for single sites' forms with the learned potential PET-OMat-S 1.0, which only proposes structures, 2 runs (95 to 96 atoms): 107 to 235 s each on 4 vCPUs (AMD EPYC).", "r²SCAN relaxations of one site, in our DFT code, 2 runs (95 to 96 atoms): 111 to 161 s each on 8 vCPUs (AMD EPYC, AMD EPYC 9755)."]}